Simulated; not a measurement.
{"formula": "Mg3Ga2S6", "space_group": "R3", "property": "Bader charges", "method": {"name": "r²SCAN, with Bader's analysis of the density", "program": "our DFT code", "known_error": "In our tests on over 100 crystals, our DFT code's and VASP's mean charges of an element differed by 0.01 e in the median, and by about 0.3 e at most, in perchlorates, where our DFT code's match a calculation with all the electrons."}, "notes": ["Sites are numbered by element in the order of the structure's list, and are given only where an element's atoms differ by 0.05 e or more.", "A Bader charge is not an oxidation state: in a salt it's usually smaller, and in an alloy it also counts how the atoms share the space.", "Our own script averages the atoms' charges, and gives any maximum of the density on a bond between two like atoms of a non-metal or metalloid to those atoms.", "The remaining notes are on the crystal's structure and ground state.", "The gap in r²SCAN is typically 20 to 30% too narrow, by our tests."], "values": {"mean_charges_e": {"Mg": 1.68, "Ga": 1.35, "S": -1.29}, "charges_of_unlike_sites_e": {"S1": -1.42, "S2": -1.41, "S3": -1.62, "S4": -1.09}, "mean_basin_volumes_Å3": {"Mg": 6.3, "Ga": 12.7, "S": 35.0}}, "structure": {"cell": {"a": 6.847, "c": 18.776}, "sites": [["Mg", "9b", 0.0048, 0.3163, 0], ["Ga", "3a", 0, 0, 0.1697], ["Ga", "3a", 0, 0, 0.5062], ["S", "3a", 0, 0, 0.2916], ["S", "3a", 0, 0, 0.6289], ["S", "3a", 0, 0, 0.9505], ["S", "9b", 0.0366, 0.3352, 0.1314]], "relaxed_in": "r²SCAN", "starting_structure": "a calculated one, made by putting other elements into a structure from the Materials Project or the Crystallography Open Database and relaxing it with the learned potential PET-OMat"}, "ground_state": {"method": "r²SCAN", "program": "our DFT code", "energy_above_hull_meV_per_atom": 54, "magnetic_order": "none"}, "run_times": {"this_property": ["Our DFT code, r²SCAN single point with Bader charges (11 atoms, 196 k-points): 24 s on 4 vCPUs (AMD EPYC)."]}}